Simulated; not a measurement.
{"formula": "HoY2N3", "space_group": "P-3m1", "property": "refractive index and optical absorption", "method": {"name": "r²SCAN by independent particles, moved to HSE06's gap, without excitons, local fields, phonons or spin–orbit coupling", "program": "our DFT code", "known_error": "We have no test with 4f electrons held in the core, and in our tests on 54 other crystals with direct gaps over 1.2 eV, it missed the refractive index measured below the gap by 3% on average."}, "notes": ["The 4f electrons of Ho are held in the core, so every transition from or to them is missing, and the real crystal can absorb light below these onsets.", "The onsets share the error of HSE06's gap. In our tests on six semiconductors with 4f electrons in the core, HSE06's gap was narrower than the measured one, mostly an edge of absorption, by 0.35 eV on average and by up to 0.6.", "The remaining notes are on the crystal's structure and ground state.", "Ho is calculated as trivalent, with its 4f electrons held in the core, so their moment and levels are left out. Its PAW file is pslibrary's, regenerated with an added f projector that was set by agreement with VASP."], "structure": {"cell": {"a": 3.451, "c": 8.454}, "sites": [["Ho", "1a", 0, 0, 0], ["Y", "2d", "1/3", "2/3", 0.3326], ["N", "1b", 0, 0, 0.5], ["N", "2d", "1/3", "2/3", 0.835]], "relaxed_in": "r²SCAN", "starting_structure": "a calculated one from the Open Quantum Materials Database"}, "values": {"refractive_index_at_long_wavelengths": 2.92, "electronic_permittivity": 8.51, "refractive_index_at_589_nm": 3.03, "birefringence_at_long_wavelengths": 0.0, "birefringence_at_589_nm": 0.002, "abbe_number": null, "onset_of_direct_absorption_at_1_per_μm_eV": 1.49, "onset_above_band_gap_eV": 0.46, "onset_of_direct_absorption_at_10_per_μm_eV": 1.61, "direct_absorption_at_589_nm_per_μm": 19, "efficiency_of_an_ideal_solar_cell_0.5_μm_thick_by_direct_absorption_percent": 19.5}, "ground_state": {"method": "r²SCAN", "program": "our DFT code", "energy_above_hull_meV_per_atom": 1, "magnetic_order_without_4f_moments": "none"}, "notes_on_the_results": {"notes": ["Every transition is moved up by 0.57 eV, which makes the least direct gap 1.49 eV, as in HSE06. The band gap in HSE06 is 1.03 eV, and without phonons nothing is absorbed between the two.", "The transition across r²SCAN's least direct gap, at M, is allowed: its Kane energy 2|p|²/m is 3.43 eV, as a mean over polarisations. That is summed over the 2 transitions within about 0.03 eV of the lowest.", "Up to 8 eV, the mean ε₂, smoothed by 0.1 eV, has a peak of 5.4 at 2.0 eV.", "Light of 589 nm lies above the direct gap, so the index there is the real part of a complex one, which we haven't tested and which can change fast with the wavelength. The mean index doesn't rise from 656 nm to 486, where it is 3.21 and 2.80, so it has no Abbe number.", "Sunlight (AM1.5G) offers 46.6 mA/cm² above the band gap of 1.03 eV, of which a film 500 nm thick on a mirror, with no reflection at its front, absorbs 29.2 by direct transitions. With only the radiative loss of a perfect absorber with that gap, a film's efficiency would be 19.5%. With so indirect a gap a real film also absorbs with a phonon's help, as silicon does, and could be far more efficient.", "The remaining notes are on the crystal's structure and ground state.", "At its size, the gap in r²SCAN is typically 20 to 40% too narrow, by our tests, and can be under half the real one."]}, "run_times": {"this_property": ["Our DFT code, HSE06 single point with band energies (6 atoms, 243 k-points, bands at 2 k-points): 44 s on 16 vCPUs (Intel Xeon).", "Our DFT code, r²SCAN single point with independent-particle optics (6 atoms, 450 k-points, 59 bands, k·p interpolation between the k-points): 42 s on 4 vCPUs (Intel Xeon).", "Our DFT code, r²SCAN single point with independent-particle optics (6 atoms, 450 k-points, 1 k-point for the optics, 24 empty bands): 14 s on 4 vCPUs (Intel Xeon).", "Together these used 15 vCPU-minutes."]}}